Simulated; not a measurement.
{"material": "amorphous Sb₄₁Te₃₁Se₂₈", "nominal_atomic_percent": {"Sb": 41.0, "Se": 28.0, "Te": 31.0}, "how_its_cells_were_made": "A learned potential (a NEP) cooled 6 melts of about 100 atoms (starting temperature 1200 K) at 0.7 to 6.3 K/ps, under 0.3 GPa, and another, PET-MAD, annealed them. VASP, in r²SCAN+rVV10 without spin, then relaxed each glass's atoms and volume at 0 K. The melts were cooled under a load, which was chosen to bring six trial glasses near their measured densities. So fast a quench leaves more disorder than a real glass has, and the composition may really crystallise or unmix.", "cell": "Number 6 of 6. One cell's values scatter about the glass's.", "atoms_in_the_cell": {"Sb": 42, "Se": 29, "Te": 32}, "structure": {"method": "A learned potential's quench, last relaxed in r²SCAN+rVV10 by our DFT code.", "cubic_cell_side_angstrom": 14.997, "positions_angstrom": {"Sb": [[5.18, 7.38, 0.22], [6.25, 14.37, 6.29], [0.91, 12.8, 13.95], [6.1, 7.4, 7.56], [9.87, 2.1, 1.04], [2.44, 5.91, 6.25], [1.44, 7.59, 1.63], [3.91, 2.63, 6.67], [14.99, 0.08, 3.82], [9.0, 10.15, 9.56], [14.6, 13.1, 9.55], [12.11, 10.47, 13.69], [11.58, 7.37, 10.19], [11.53, 4.64, 7.1], [7.88, 2.85, 6.8], [11.23, 13.27, 7.49], [14.7, 6.42, 5.18], [2.62, 4.43, 14.6], [4.57, 14.3, 13.64], [9.89, 8.32, 6.74], [8.47, 11.99, 4.53], [1.02, 11.42, 2.7], [0.67, 4.96, 8.38], [14.55, 6.0, 12.26], [14.18, 2.51, 14.44], [3.99, 11.05, 5.26], [7.13, 3.87, 2.76], [12.86, 8.89, 2.33], [13.69, 0.47, 11.02], [3.83, 10.16, 13.01], [8.04, 1.02, 12.21], [3.78, 4.52, 11.08], [2.79, 11.38, 9.52], [7.39, 5.8, 10.58], [10.44, 13.25, 11.12], [6.22, 11.12, 1.21], [12.7, 14.16, 0.27], [3.86, 0.99, 3.36], [10.66, 4.06, 12.27], [7.73, 0.21, 1.83], [7.31, 7.87, 3.63], [14.74, 11.09, 6.12]], "Se": [[6.84, 1.7, 4.65], [5.26, 4.88, 8.96], [7.37, 9.3, 6.12], [1.88, 14.78, 2.05], [13.79, 13.86, 7.14], [8.51, 10.37, 2.43], [0.6, 10.16, 8.34], [11.33, 0.4, 9.77], [0.61, 3.52, 12.41], [14.6, 10.0, 0.73], [11.09, 12.11, 0.54], [13.85, 12.78, 3.17], [3.73, 0.07, 6.22], [2.41, 2.88, 4.54], [0.76, 9.31, 4.3], [11.75, 11.59, 9.47], [3.21, 11.68, 0.05], [13.16, 13.42, 12.58], [0.91, 3.35, 1.18], [2.06, 13.79, 9.09], [9.11, 6.08, 7.93], [13.37, 8.59, 11.45], [6.46, 9.47, 14.05], [10.96, 0.77, 14.1], [1.8, 12.58, 5.39], [1.63, 6.98, 14.12], [5.73, 5.55, 12.62], [6.74, 1.02, 8.31], [12.64, 4.95, 10.37]], "Te": [[14.17, 3.75, 5.94], [2.0, 2.51, 8.84], [6.04, 5.46, 4.81], [3.41, 8.36, 7.29], [12.97, 1.5, 2.46], [13.95, 6.12, 2.21], [8.23, 3.26, 14.01], [7.69, 6.32, 1.06], [12.54, 4.86, 14.68], [11.08, 8.33, 0.22], [1.04, 10.85, 11.93], [5.29, 1.29, 11.76], [3.39, 5.55, 2.15], [12.95, 7.58, 7.13], [8.73, 3.11, 10.19], [4.59, 9.04, 2.49], [10.21, 7.31, 4.02], [10.54, 1.9, 6.28], [5.12, 2.63, 1.1], [9.69, 6.71, 12.43], [5.06, 12.31, 11.63], [1.97, 6.72, 10.57], [7.57, 13.74, 14.41], [10.35, 4.42, 4.55], [8.22, 12.87, 9.27], [11.06, 11.1, 5.45], [9.44, 10.42, 12.38], [1.78, 0.19, 12.87], [9.87, 14.07, 3.29], [6.41, 8.8, 10.08], [5.25, 11.89, 7.67], [5.32, 12.98, 3.53]]}}, "density": {"method": "The volume that VASP's r²SCAN+rVV10 gave after the learned potential's quench.", "known_error": "It was about 4% under the measured density in 32 chalcogenide glasses and films.", "g_per_cm3": 5.66}, "thermal_conductivity": {"method": "Calculated by the harmonic theory of Allen and Feldman, in r²SCAN+rVV10 without spin, by our plane-wave PAW DFT code. That relaxed the cell's atoms again at its volume, to 0.003 eV/Å, and found its force constants by perturbation theory, at 300 eV and Γ. They were interpolated to 4×4×4 wavevectors. The long-ranged forces of the Born charges are left out in this cell, where the filled and empty levels at that k-point, which may be a defect's, lie within 0.5 eV, and the levels there are smeared by 0.05 eV. A mode's diffusivity sums its couplings to the others by the heat flux, and we gave that sum's delta function a Gaussian's standard deviation of 0.29 meV, which is four spacings of the lower half of the modes. The modes have Bose–Einstein statistics, and the structure is frozen at every temperature. Anharmonicity, the long free paths of sound waves, any electrons' heat and a film's interfaces are left out.", "known_error": "It usually reads low, and it failed its check on changes. For about 35 chalcogenide glasses and films at room temperature, it gave a median of about 0.75 of the measured value, and 0.6 to 1.15 for eight in ten. Most bulk selenides read about 0.7, as did Ge₂Sb₂Te₅, the best-measured film, while one laboratory's films and two Te-rich glasses mostly read high. It followed the changes among bulk Ge–Ga–Se glasses, but among like tellurides it did worse than assuming none. Other temperatures are unchecked, and many such glasses soften or crystallise below 600 K.", "at_300_k_w_per_m_k": 0.18, "along_x_y_and_z_at_300_k_w_per_m_k": [0.195, 0.172, 0.173], "by_temperature_w_per_m_k": {"100 K": 0.167, "150 K": 0.175, "200 K": 0.178, "250 K": 0.179, "300 K": 0.18, "400 K": 0.181, "500 K": 0.181, "600 K": 0.181}}, "notes_on_the_results": {"remarks": ["3 of the 6 melts showed Bragg peaks at first, and ended amorphous only when cooled again, faster."]}, "run_times": ["r²SCAN+rVV10 relaxation, perturbation theory and Allen–Feldman sums in our DFT code (103 atoms): 3,325 s on 16 vCPUs (AMD EPYC)."]}